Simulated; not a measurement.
{"formula": "Ti4SnO10", "space_group": "P-1", "property": "Mössbauer parameters", "of": {"nucleus": "119Sn"}, "method": {"name": "r²SCAN", "program": "dft", "known_error": "In our tests its isomer shifts missed 27 measured ones by 0.12 mm/s on average, and its splittings were typically a quarter off, and too large for tin(II)."}, "notes": ["The parameters are for atoms at rest. Velocities are for the γ ray of 23.87 keV. The splitting has the sign of eQVzz, for the excited level's tabulated quadrupole moment Q of −132 mb (Stone, IAEA, INDC(NDS)-0833, 2021).", "The isomer shift is against CaSnO₃ or SnO₂, from the density at the nucleus by a straight line that is fitted to the measured shifts of 27 sites. How well it ranks similar crystals hasn't been tested.", "Spin–orbit coupling is left out, which can move the gradients at and beside Sn. In our tests it moved some heavy elements' by next to nothing, and Bi's in Bi₂Se₃ by over half.", "Where the asymmetry is near 1, the signs and Vzz's axis say little.", "The remaining notes are on the crystal's structure and ground state.", "The gap in r²SCAN is typically 20 to 30% too narrow, by our tests."], "structure": {"cell": {"a": 4.641, "b": 5.525, "c": 12.885, "alpha": 101.91, "beta": 90.05, "gamma": 90.03}, "sites": [["Ti", "1a", 0, 0, 0], ["Ti", "1e", 0.5, 0.5, 0], ["Ti", "2i", 0.0006, 0.5774, 0.4009], ["Ti", "2i", 0.4835, 0.9136, 0.5986], ["Ti", "2i", 0.4972, 0.2968, 0.1996], ["Sn", "2i", 0.0023, 0.7988, 0.2011], ["O", "2i", 0.1949, 0.3458, 0.4625], ["O", "2i", 0.1959, 0.1449, 0.6542], ["O", "2i", 0.2004, 0.5324, 0.265], ["O", "2i", 0.1998, 0.7443, 0.0555], ["O", "2i", 0.1988, 0.9362, 0.8642], ["O", "2i", 0.3018, 0.2481, 0.0624], ["O", "2i", 0.2985, 0.6488, 0.6614], ["O", "2i", 0.3084, 0.8442, 0.4604], ["O", "2i", 0.3179, 0.0449, 0.2625], ["O", "2i", 0.3171, 0.4443, 0.8607]], "relaxed_in": "r²SCAN", "starting_structure": "a calculated one from the Materials Project"}, "values": {"sites": {"Sn": {"isomer_shift_mm_per_s": 0.05, "quadrupole_splitting_mm_per_s": 0.34, "Vzz_1e21_V_per_m2": 3.6, "asymmetry": 0.98}}}, "ground_state": {"method": "r²SCAN", "program": "dft", "energy_above_hull_meV_per_atom": 30, "magnetic_order": "none"}, "notes_on_the_results": {"notes": ["At Sn the asymmetry is so near 1 that the quadrupole splitting and Vzz have no sign.", "By Löwdin's projections, Sn's valence shell holds 0.79 s and 1.46 p electrons, of which the p orbital along the axis of Vzz holds 0.50 electrons, and the two across it 0.48 each on average. These counts move charge from anions to cations, so they compare only between sites with like neighbours, and to about 0.03 electron. In our tests an imbalance of under 0.2 electron followed the gradient poorly. In a few test crystals an s electron was worth about +3.6 mm/s of shift, and a p electron −0.4."]}, "run_times": {"this_property": ["r²SCAN single point with electric field gradients (30 atoms, 140 k-points): 20 s on 16 vCPUs (AMD EPYC).", "r²SCAN single point (30 atoms, 140 k-points): 27 s on 16 vCPUs (AMD EPYC).", "Together these used 13 vCPU-minutes."]}}